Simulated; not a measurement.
{"formula": "AgInO2", "space_group": "R-3m", "property": "the band gap in LAK, TASK, mTASK or HLE17, semilocal stand-ins for a hybrid", "method": {"name": "a meta-GGA made for gaps, starting from the crystal as relaxed in r²SCAN", "program": "VASP 6.6.1", "settings": {"functional": "TASK"}, "run_in": "TASK", "in_general": "Each meta-GGA is self-consistent on the ground state's structure and magnetic order, without spin–orbit coupling. In our tests against measured gaps, mean errors for s–p semiconductors and wide-gap insulators were: TASK +0.1 and −0.5 eV, mTASK +0.4 and +0.5, LAK −0.2 and −2.4, HLE17 −0.3 and −1.7, and r²SCAN −0.6 and −2.5. All were low for oxides with empty d shells, and TASK averaged −0.7 in oxides and fluorides. VASP gives the levels, and our own scripts find the band edges. Any check in GPAW calls Libxc through a wrapper of our own for LAK and HLE17, and makes some of its PAW files afresh."}, "structure": {"cell": {"a": 3.284, "c": 18.951}, "sites": [["Ag", "3a", 0, 0, 0], ["In", "3b", 0, 0, 0.5], ["O", "6c", 0, 0, 0.11]], "relaxed_in": "r²SCAN", "starting_structure": "a measured one from the Crystallography Open Database"}, "values": {"band_gap_in_TASK_in_eV": 1.48, "excess_of_the_least_direct_gap_over_the_band_gap_in_TASK_in_eV": 0.75}, "notes_on_the_results": {"notes": ["Band gap in TASK, by VASP, on the structure that r²SCAN gave: 1.48 eV, indirect, from a point near k = (0.17, 0.42, 1) to Γ. The least direct gap is 2.23 eV, at Γ. Here k is in the reciprocal axes of the conventional cell.", "Band gap in r²SCAN itself, by our DFT code in the ground state: 0.73 eV, indirect, from a point near k = (0.16, 0.42, 1) to Γ."]}, "run_times": {"this_calculation": ["VASP, TASK ground state and band-edge search (4 atoms, 432 k-points): 92 s on 16 vCPUs (Intel Xeon)."]}}